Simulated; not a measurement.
{"formula": "SiO2", "space_group": "P4_12_12", "property": "spin–orbit splittings at the band edges", "method": {"name": "r²SCAN with spin–orbit coupling", "program": "dft", "known_error": "In our tests on 11 semiconductors with no atom heavier than tellurium, r²SCAN's split-off energies were typically 5% under the measured ones (in Carrier and Wei, arXiv:cond-mat/0403409), while its gaps are usually too narrow, and its spin splittings have had only one test against measurement (Sakano et al., arXiv:1205.3005)."}, "notes": ["The bands, and so the gap, were made self-consistent with spin–orbit coupling, with no atom moved.", "The remaining notes are on the crystal's structure and ground state.", "A real form can lie above another if it is made at high pressure or temperature. DFT can also misrank two forms, as r²SCAN puts rutile above anatase, and hcp Co above bcc.", "The gap in r²SCAN is typically 20 to 30% too narrow, by our tests."], "caution": "The crystal's structure or ground state is in some doubt; see the notes after the results.", "values": {"r²SCAN_gap_without_the_coupling_eV": 6.34, "r²SCAN_gap_with_the_coupling_eV": 6.34, "valence_top_at": "Γ", "conduction_bottom_at": "Γ", "valence_spin_splitting_meV": 0, "valence_spin_splitting_coefficient_α_eV_Å": "under 0.05", "conduction_spin_splitting_meV": 0, "conduction_spin_splitting_coefficient_α_eV_Å": "under 0.05"}, "measured": ["Measured on SiO2 (amorphous, fused silica): band gap 8.9 eV.", "Measured on SiO2 (quartz, P3121): band gap 9.0 eV (approximate).", "Measured on SiO2 (amorphous, fused silica): band gap 9.0 eV (298 K)."], "structure": {"cell": {"a": 4.984, "c": 6.926}, "sites": [["Si", "4a", 0.1982, 0.1982, 0], ["O", "8b", 0.1081, 0.7616, 0.4309]], "relaxed_in": "r²SCAN", "starting_structure": "a measured one from the Crystallography Open Database"}, "ground_state": {"method": "r²SCAN", "program": "dft", "energy_above_hull_meV_per_atom": 7, "magnetic_order": "none"}, "notes_on_the_results": {"notes": ["Without the coupling, neither edge is a threefold level that lies clear of the other bands, so no split-off energy is given.", "Spins at the valence edge: the band's two branches lie within 1 meV of each other. Near Γ they have no splitting that is linear in k, or one with a coefficient under 0.05 eV Å.", "Spins at the conduction edge: the band's two branches lie within 1 meV of each other. Near Γ they have no splitting that is linear in k, or one with a coefficient under 0.05 eV Å.", "The remaining notes are on the crystal's structure and ground state.", "The crystal lies 7 meV per atom above another structure of this formula, a measured one (COD 9005017) in space group P3_221."]}, "run_times": {"this_property": ["r²SCAN+SOC single point with band energies (12 atoms, 64 k-points, with a search for the band edges over many further k-points): 22 s on 16 vCPUs (AMD EPYC)."]}}